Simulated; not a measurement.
{"formula": "CaAlSi2", "space_group": "Pnma", "property": "electric field gradients and quadrupole couplings", "method": {"name": "r²SCAN", "program": "dft", "known_error": "In our tests on 74 crystals, 83 quadrupole couplings of various elements lay typically 10% from the measured ones, and within 25% four times in five, though small ones can be far off."}, "notes": ["The gradients are for atoms at rest. Vzz is the tensor's principal value of largest size. A coupling is the size of eQVzz/h, for the isotope's tabulated quadrupole moment Q (Stone, IAEA, INDC(NDS)-0833, 2021). A site's number counts its element's sites in the structure's order."], "caution": "Some of these results are doubtful; see the notes after them.", "structure": {"cell": {"a": 13.557, "b": 4.266, "c": 10.843}, "sites": [["Ca", "4c", 0.0584, 0.25, 0.2437], ["Ca", "4c", 0.3032, 0.25, 0.4692], ["Al", "4c", 0.059, 0.25, 0.5545], ["Al", "4c", 0.3118, 0.25, 0.1772], ["Si", "4c", 0.0295, 0.25, 0.9694], ["Si", "4c", 0.1052, 0.25, 0.7769], ["Si", "4c", 0.2809, 0.25, 0.751], ["Si", "4c", 0.3712, 0.25, 0.9553]], "relaxed_in": "r²SCAN", "starting_structure": "a calculated one from the Alexandria database"}, "values": {"sites": {"Ca1": {"Vzz_1e21_V_per_m2": -0.54, "asymmetry": 0.65, "isotope": "43Ca", "quadrupole_coupling_size_MHz": 0.529, "highest_NQR_line_MHz": 0.108}, "Ca2": {"Vzz_1e21_V_per_m2": -0.55, "asymmetry": 0.91, "isotope": "43Ca", "quadrupole_coupling_size_MHz": 0.546, "highest_NQR_line_MHz": 0.106}, "Al1": {"Vzz_1e21_V_per_m2": -0.66, "asymmetry": 0.25, "Vzz_axis": "at 30° to its shortest bond (to Si)", "isotope": "27Al", "quadrupole_coupling_size_MHz": 2.33, "highest_NQR_line_MHz": 0.689}, "Al2": {"Vzz_1e21_V_per_m2": -0.48, "asymmetry": 0.76, "Vzz_axis": "towards a neighbouring Si", "isotope": "27Al", "quadrupole_coupling_size_MHz": 1.69, "highest_NQR_line_MHz": 0.466}, "Si1": {"Vzz_1e21_V_per_m2": -2.41, "asymmetry": 0.84}, "Si2": {"Vzz_1e21_V_per_m2": 1.14, "asymmetry": 0.92}, "Si3": {"Vzz_1e21_V_per_m2": 2.02, "asymmetry": 0.71}, "Si4": {"Vzz_1e21_V_per_m2": 1.76, "asymmetry": 0.13}}}, "ground_state": {"method": "r²SCAN", "program": "dft", "energy_above_hull_meV_per_atom": 123, "magnetic_order": "none"}, "notes_on_the_results": {"notes": ["By Löwdin's projections, Al1's p orbital along the axis of Vzz holds 0.74 electrons, and the two across it 0.65 each on average; Al2's p orbital along the axis of Vzz holds 0.69 electrons, and the two across it 0.68 each on average. These counts move charge from anions to cations, so they compare only between sites with like neighbours, and to about 0.03 electron. In our tests an imbalance of under 0.2 electron followed the gradient poorly.", "At Ca1, Ca2, Si1, Si2, Si3 and Si4, a coarser mesh of k-points may change the gradient by up to a quarter, or by 0.04 × 10²¹ V/m² where it is small.", "Where the asymmetry is near 1, Vzz's sign and axis say little.", "The remaining notes are on the crystal's structure and ground state.", "Another structure of this formula, one from Alexandria in space group P-3m1, lies 98 meV per atom below the crystal."]}, "run_times": {"this_property": ["r²SCAN single point with electric field gradients, 2 runs (32 atoms): 12 s (84 k-points) and 24 s (162 k-points) on 16 vCPUs (Intel Xeon).", "r²SCAN single point (32 atoms, 144 k-points): 28 s on 16 vCPUs (Intel Xeon).", "Together these used 17 vCPU-minutes."]}}